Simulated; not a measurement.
{"formula": "Rb2Mg(CO3)2", "space_group": "R-3m", "property": "electric field gradients and quadrupole couplings", "method": {"name": "r²SCAN", "program": "dft", "known_error": "In our tests on 74 crystals, 83 quadrupole couplings of various elements lay typically 10% from the measured ones, and within 25% four times in five, though small ones can be far off."}, "notes": ["The gradients are for atoms at rest. Vzz is the tensor's principal value of largest size. A coupling is the size of eQVzz/h, for the isotope's tabulated quadrupole moment Q (Stone, IAEA, INDC(NDS)-0833, 2021).", "The remaining notes are on the crystal's structure and ground state.", "The gap in r²SCAN is typically 20 to 30% too narrow, by our tests."], "caution": "Some of these results are doubtful; see the notes after them.", "structure": {"cell": {"a": 5.227, "c": 18.294}, "sites": [["Rb", "6c", 0, 0, 0.2095], ["Mg", "3a", 0, 0, 0], ["C", "6c", 0, 0, 0.3982], ["O", "18h", 0.1425, 0.8575, 0.6003]], "relaxed_in": "r²SCAN", "starting_structure": "a calculated one, made by putting other elements into a structure from the Materials Project or the Crystallography Open Database and relaxing it with the learned potential PET-OMat"}, "values": {"sites": {"Rb": {"Vzz_1e21_V_per_m2": 3.66, "asymmetry": 0.0, "isotope": "87Rb", "quadrupole_coupling_size_MHz": 11.8, "highest_NQR_line_MHz": 5.91}, "Mg": {"Vzz_1e21_V_per_m2": 0.76, "asymmetry": 0.0, "Vzz_axis": "along c", "isotope": "25Mg", "quadrupole_coupling_size_MHz": 3.63, "highest_NQR_line_MHz": 1.09}, "C": {"Vzz_1e21_V_per_m2": 3.0, "asymmetry": 0.0}, "O": {"Vzz_1e21_V_per_m2": -13.4, "asymmetry": 0.95, "isotope": "17O", "quadrupole_coupling_size_MHz": 8.3, "highest_NQR_line_MHz": 2.21}}}, "ground_state": {"method": "r²SCAN", "program": "dft", "energy_above_hull_meV_per_atom": 11, "magnetic_order": "none"}, "notes_on_the_results": {"notes": ["Where the asymmetry is near 1, Vzz's sign and axis say little."]}, "run_times": {"this_property": ["r²SCAN single point with electric field gradients (11 atoms, 245 k-points): 8 s on 4 vCPUs (Intel Xeon)."]}}